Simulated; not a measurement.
{"formula": "KEu2MoO6", "space_group": "C2/m", "property": "band gap", "method": {"name": "HSE06, without phonons or spin–orbit coupling", "program": "dft", "known_error": "We have no test on trivalent europium, whose empty 4f level may set the gap, and in our tests on three chalcogenides of divalent europium, whose gaps start from 4f levels, HSE06 was 1 to 1.5 eV narrower than the measured gap."}, "notes": ["HSE06 with spin–orbit coupling isn't set up here for magnets.", "Spin–orbit coupling, which is left out, splits a partly filled f shell, and may change this gap markedly.", "Coordinates of k are in the reciprocal axes of the conventional cell.", "The remaining notes are on the crystal's structure and ground state.", "r²SCAN can make the volume of a compound of divalent Eu 5% too small. It also binds trivalent Eu too weakly, by about 0.6 eV for each Eu atom beyond its usual error, in our test against measurement.", "r²SCAN can choose the wrong magnetic order in a metal."], "caution": "The crystal's structure or ground state is in some doubt; see the notes after the results.", "structure": {"cell": {"a": 12.564, "b": 5.68, "c": 8.733, "beta": 106.15}, "sites": [["K", "4i", 0.1161, 0, 0.4768], ["Eu", "4i", 0.1273, 0, 0.9333], ["Eu", "4i", 0.4113, 0, 0.8006], ["Mo", "4i", 0.3428, 0, 0.2959], ["O", "4g", 0, 0.2501, 0], ["O", "4i", 0.3251, 0, 0.491], ["O", "8j", 0.0499, 0.2733, 0.7019], ["O", "8j", 0.2412, 0.2257, 0.174]], "relaxed_in": "r²SCAN", "starting_structure": "a guess, made by putting other elements into another crystal's structure, and relaxing or resizing it with learned potentials"}, "values": {"band_gap_eV": 0.09, "gap_type": "direct", "valence_top_at": "zone-boundary point k = (0.5, 0.5, 0)", "conduction_bottom_at": "zone-boundary point k = (0.5, 0.5, 0)", "least_direct_gap_eV": 0.09, "band_gap_with_spin_orbit_eV": null}, "ground_state": {"method": "r²SCAN", "program": "dft", "energy_above_hull_meV_per_atom": 0, "band_gap_eV": 0.0, "magnetic_order": "ferromagnetic", "kind_of_order_is_decided_in_this_method": false}, "notes_on_the_results": {"notes": ["Both edges belong to the majority spin.", "The valence bands are as high at the zone-boundary point k = (0.5, 0.5, −0.5), to within 0.01 eV.", "The remaining notes are on the crystal's structure and ground state.", "Its Eu has a moment of about 6 μB, which marks it as trivalent, or nearly so. The real trivalent ion has no moment in its ground state, since its orbital moment, which is left out here, cancels its spin. r²SCAN also puts its one empty majority-spin 4f level at or just above the Fermi level, which closes any real gap or makes it far too narrow.", "The magnetic order is undecided, since the lowest states are too close to rank with confidence.", "r²SCAN puts europium's filled 4f states too high, which often closes a gap, and then makes its magnetic order unreliable. In that functional the crystal's electrons nearly fill whole bands, so the real one may well be a semiconductor."]}, "run_times": {"this_property": ["HSE06 single point with band energies, 3 runs (20 atoms, 50 k-points, spin-polarised): from 34 min to 55 min (both of those: bands at 14 k-points) on 16 vCPUs, summing to 2.2 h.", "PBEsol+U single point (20 atoms, 15 k-points, spin-polarised): 3.1 min on 4 vCPUs (Intel Xeon).", "PBEsol+U search for the lowest filling of the orbitals (20 atoms, 15 k-points, spin-polarised, light settings): 2.4 min on 4 vCPUs (Intel Xeon).", "PBEsol+U single point (20 atoms, 15 k-points, spin-polarised): 15 s on 4 vCPUs (Intel Xeon).", "Together these used 36 vCPU-hours."]}}